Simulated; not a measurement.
{"formula": "LuCo3", "space_group": "R-3m", "property": "plasma frequency and Fermi velocity", "method": {"name": "r²SCAN", "program": "The DFT code and BoltzTraP2 26.3.1", "known_error": "In our tests on 28 metals, its plasma frequencies missed the measured ones by 13% in the median and were mostly too high, most of all in the magnets Fe and FeSn, at 1.7 and 2.6 times the measured."}, "notes": ["BoltzTraP2 interpolated the bands from 2660 irreducible k-points. The sums over the Fermi surface are at 300 K, without spin–orbit coupling, averaged over magnetic domains. The plasma frequency is Drude's, unscreened. All electrons are taken to have one mean free path λ, which isn't calculated. Correlations that make electrons heavier are left out.", "These are the figures of the magnetic order that is given, and can change much with that order.", "The remaining notes are on the crystal's structure and ground state.", "r²SCAN puts the magnetic metals Cr, Fe and Co too low in energy beside many of their compounds, so one that has been made can seem unstable, most of all where that element is among its competing phases.", "r²SCAN can give a metal moments that are too large, or that the real one lacks, and can choose the wrong order."], "caution": "The crystal's structure or ground state is in some doubt; see the notes after the results.", "structure": {"cell": {"a": 4.975, "c": 23.618}, "sites": [["Lu", "3a", 0, 0, 0], ["Lu", "6c", 0, 0, 0.1414], ["Co", "3b", 0, 0, 0.5], ["Co", "6c", 0, 0, 0.3323], ["Co", "18h", 0.1669, 0.8331, 0.2511]], "relaxed_in": "r²SCAN", "starting_structure": "a calculated one from the Materials Project"}, "values": {"plasma_frequency_eV": 3.19, "rms_fermi_velocity_1e5_m_per_s": 2.94, "resistivity_times_mean_free_path_1e-16_ohm_m2": 17.3, "lowest_plasma_frequency_eV": 3.1, "highest_plasma_frequency_eV": 3.36, "resistivity_times_mean_free_path_along_best_axis_1e-16_ohm_m2": 17.2, "resistivity_times_mean_free_path_along_worst_axis_1e-16_ohm_m2": 17.6, "spin_polarisation_of_current_percent": 54}, "ground_state": {"method": "r²SCAN", "program": "dft", "energy_above_hull_meV_per_atom": 5, "magnetic_order": "ferromagnetic"}, "notes_on_the_results": {"notes": ["The plasma frequency is 3.10 eV in the ab plane and 3.36 along c, with a root mean square of 3.19.", "The resistivity times λ is 17.2 × 10⁻¹⁶ Ω m² in the ab plane and 17.6 along c, with a harmonic mean of 17.3.", "The mean plasma frequency is 2.80 eV for the majority spin and 1.53 eV for the minority spin, which add in squares. In these sums the two spins have 0.18 and 0.45 states per eV and atom, with root-mean-square velocities of 4.80 and 1.67 × 10⁵ m/s. With one relaxation time, the current's spin polarisation is 54%, in favour of the majority spin.", "The remaining notes are on the crystal's structure and ground state.", "In its magnetic order, a distortion strains the crystal by up to 2.7% and shifts atoms by up to 0.05 Å, which is averaged out in the structure that is given.", "The search for the ground state has two passes, and its times and messages cover both. That descent is used where it ends clearly lower. The competing phases had no such descent, so a magnetic one may have a lower state too, which would raise the crystal against it.", "The filling of the orbitals can lower the symmetry, and so split sites and k-points that would be equivalent. The space group, polarity and names of k-points here are those of the structure with any slight distortion averaged out. To within 0.01 Å, the relaxed atoms themselves have the space group C2/m."]}, "run_times": {"this_property": ["r²SCAN single point with band energies, 23 runs (12 atoms, 500 k-points, spin-polarised): from 2.3 min (bands at 160 k-points) to 5.1 min (bands at 266 k-points) on 4 vCPUs (Intel Xeon), summing to 76 min.", "BoltzTraP2, band interpolation and Boltzmann transport, 4 runs (12 atoms, 21 bands): from 16 s (141 irreducible k-points) to 63 s (2,660 irreducible k-points) on 4 vCPUs (AMD EPYC), summing to 2.0 min.", "Together these used 5.2 vCPU-hours."]}}